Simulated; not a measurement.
{"formula": "La2PdGa2", "space_group": "C2/m", "property": "electric field gradients and quadrupole couplings", "method": {"name": "r²SCAN", "program": "our DFT code", "known_error": "In our tests on 74 crystals, 83 quadrupole couplings of various elements lay typically 10% from the measured ones, and within 25% four times in five, though small ones can be far off."}, "notes": ["The gradients are for atoms at rest. Vzz is the tensor's principal value of largest size. A coupling is the size of eQVzz/h, for the isotope's tabulated quadrupole moment Q (Stone, IAEA, INDC(NDS)-0833, 2021). A site's number counts its element's sites in the structure's order.", "The gradient at Pd is what is left of large parts that cancel. In our repeats of gradients over 0.3 × 10²¹ V/m² that passed our other checks, our DFT code's and VASP's sizes differed by over a quarter at 3 of 36 sites of Pd and 12 of 55 of Pt."], "caution": "Some of these results are doubtful; see the notes after them.", "values": {"sites": {"La1": {"Vzz_1e21_V_per_m2": 8.6, "asymmetry": 0.12, "isotope": "139La", "quadrupole_coupling_size_MHz": 42.9, "highest_NQR_line_MHz": 9.17}, "La2": {"Vzz_1e21_V_per_m2": 12.9, "asymmetry": 0.86, "isotope": "139La", "quadrupole_coupling_size_MHz": 64.4, "highest_NQR_line_MHz": 12.7}, "Pd": {"Vzz_1e21_V_per_m2": 24.7, "asymmetry": 0.09, "isotope": "105Pd", "quadrupole_coupling_size_MHz": 394, "highest_NQR_line_MHz": 118}, "Ga1": {"Vzz_1e21_V_per_m2": -5.56, "asymmetry": 0.8, "Vzz_axis": "along b", "isotope": "69Ga", "quadrupole_coupling_size_MHz": 23.0, "highest_NQR_line_MHz": 12.7}, "Ga2": {"Vzz_1e21_V_per_m2": -3.2, "asymmetry": 0.47, "Vzz_axis": "along b", "isotope": "69Ga", "quadrupole_coupling_size_MHz": 13.2, "highest_NQR_line_MHz": 6.86}}}, "structure": {"cell": {"a": 11.967, "b": 4.665, "c": 9.05, "beta": 111.31}, "sites": [["La", "4i", 0.1155, 0, 0.3991], ["La", "4i", 0.1452, 0, -0.002], ["Pd", "4i", 0.2199, 0, 0.7255], ["Ga", "4i", 0.4002, 0, 0.3288], ["Ga", "4i", 0.4545, 0, 0.8461]], "relaxed_in": "r²SCAN", "starting_structure": "a calculated one from the Alexandria database"}, "ground_state": {"method": "r²SCAN", "program": "our DFT code", "energy_above_hull_meV_per_atom": 19, "magnetic_order": "none"}, "notes_on_the_results": {"notes": ["By Löwdin's projections, Ga1's p orbital along the axis of Vzz holds 0.87 electrons, and the two across it 0.72 each on average; Ga2's p orbital along the axis of Vzz holds 0.79 electrons, and the two across it 0.76 each on average. These counts move charge from anions to cations, so they compare only between sites with like neighbours, and to about 0.03 electron. In our tests an imbalance of under 0.2 electron followed the gradient poorly.", "At La1, La2 and Pd, a coarser mesh of k-points may change the gradient by up to a quarter, or by 0.04 × 10²¹ V/m² where it is small.", "Where the asymmetry is near 1, Vzz's sign and axis say little."]}, "run_times": {"this_property": ["Our DFT code, r²SCAN single point with electric field gradients, 2 runs (10 atoms): 28 s (945 k-points) and 45 s (1,728 k-points) on 16 vCPUs (AMD EPYC).", "Our DFT code, r²SCAN single point (10 atoms, 480 k-points): 22 s on 16 vCPUs (AMD EPYC).", "Together these used 25 vCPU-minutes."]}}